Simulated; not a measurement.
{"formula": "MgIr2Sn", "space_group": "Fm-3m", "property": "Bader charges", "method": {"name": "r²SCAN, with Bader's analysis of the density", "program": "our DFT code", "known_error": "In our tests on over 100 crystals, our DFT code's and VASP's mean charges of an element differed by 0.01 e in the median, and by about 0.3 e at most, in perchlorates, where our DFT code's match a calculation with all the electrons."}, "notes": ["A Bader charge is not an oxidation state: in a salt it's usually smaller, and in an alloy it also counts how the atoms share the space.", "Our own script averages the atoms' charges, and gives any maximum of the density on a bond between two like atoms of a non-metal or metalloid to those atoms.", "Electrons between the atoms, as in an electride, count as an atom's unless the density has a maximum there.", "The values leave out spin–orbit coupling."], "values": {"mean_charges_e": {"Mg": 1.64, "Ir": -1.29, "Sn": 0.95}, "mean_basin_volumes_Å3": {"Mg": 4.8, "Ir": 21.8, "Sn": 14.3}}, "structure": {"cell": {"a": 6.308}, "sites": [["Mg", "4a", 0, 0, 0], ["Ir", "8c", 0.25, 0.25, 0.25], ["Sn", "4b", 0.5, 0.5, 0.5]], "relaxed_in": "r²SCAN", "starting_structure": "a calculated one from the Open Quantum Materials Database"}, "ground_state": {"method": "r²SCAN", "program": "our DFT code", "energy_above_hull_meV_per_atom": 18, "magnetic_order": "none"}, "notes_on_the_results": {"notes": ["The remaining notes are on the crystal's structure and ground state.", "Spin–orbit coupling takes the ground state's density of states at the Fermi level from 0.41 to 0.27 per eV per atom."]}, "run_times": {"this_property": ["Our DFT code, r²SCAN single point with Bader charges (4 atoms, 15×15×15 k-mesh): 10 s on 4 vCPUs (AMD EPYC)."]}}